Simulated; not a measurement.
{"material": "amorphous Si₇₁Sr₁₉La₁₀ oxide", "nominal_atomic_percent": {"La": 3.62, "O": 63.77, "Si": 25.72, "Sr": 6.88}, "how_its_cells_were_made": "The learned potential PET-MAD-S 1.6 cooled 6 melts of about 101 atoms (starting temperature 3900 to 4200 K) at 86 to 93 K/ps, with its pressure corrected to DFT's, to 45% of their starting temperature, and then to 300 K in a few ps. VASP, in r²SCAN+rVV10 without spin, then relaxed each glass's atoms and volume at 0 K. Springs kept the hot anions from pairing. So fast a quench leaves more disorder than a real glass has, and the composition may really crystallise or unmix.", "cell": "Number 4 of 6. One cell's values scatter about the glass's.", "atoms_in_the_cell": {"La": 2, "O": 62, "Si": 26, "Sr": 7}, "structure": {"method": "A learned potential's quench, last relaxed in r²SCAN+rVV10 by our DFT code.", "cubic_cell_side_angstrom": 11.209, "positions_angstrom": {"La": [[1.59, 9.24, 5.09], [10.87, 0.17, 11.08]], "O": [[4.88, 9.31, 1.73], [2.73, 2.42, 1.33], [4.28, 5.0, 7.0], [1.35, 8.62, 7.72], [1.28, 1.97, 10.12], [2.99, 10.33, 6.8], [1.34, 3.44, 3.15], [8.79, 3.15, 5.41], [0.18, 9.16, 0.6], [2.29, 9.19, 2.42], [8.16, 11.07, 9.3], [6.73, 11.16, 2.2], [8.63, 6.79, 4.07], [6.86, 1.5, 5.56], [10.1, 4.29, 7.36], [11.03, 7.76, 4.62], [9.42, 6.62, 0.72], [1.36, 7.03, 1.48], [9.98, 6.02, 9.3], [1.52, 1.7, 7.46], [2.77, 7.01, 6.29], [5.61, 0.13, 9.34], [8.84, 0.13, 6.73], [6.72, 10.12, 5.52], [3.66, 1.67, 8.92], [8.05, 2.14, 2.39], [2.59, 6.62, 9.03], [3.69, 0.29, 2.56], [1.82, 10.87, 9.11], [11.01, 2.7, 1.1], [9.3, 10.99, 1.56], [10.47, 5.1, 4.85], [8.51, 4.47, 10.9], [5.16, 7.19, 9.87], [5.9, 4.74, 2.39], [3.51, 6.23, 0.02], [6.72, 8.98, 8.65], [2.51, 1.93, 5.07], [0.68, 0.04, 5.41], [3.99, 9.54, 4.3], [6.03, 4.32, 8.87], [2.36, 4.64, 5.24], [0.11, 2.68, 5.57], [0.64, 6.08, 7.46], [3.28, 5.53, 2.45], [6.32, 6.6, 7.5], [2.72, 8.58, 11.07], [4.07, 3.46, 3.73], [3.68, 8.85, 8.89], [6.79, 9.75, 11.16], [7.89, 2.24, 7.82], [6.6, 4.12, 6.31], [8.63, 0.11, 4.08], [5.45, 2.39, 10.95], [4.61, 5.95, 4.57], [7.61, 6.8, 9.89], [1.49, 4.58, 0.72], [9.49, 6.78, 6.63], [3.82, 0.4, 0.0], [1.41, 0.18, 1.26], [7.27, 8.59, 2.37], [10.13, 1.33, 8.9]], "Si": [[2.5, 3.35, 4.26], [2.06, 1.3, 8.93], [7.81, 0.07, 5.47], [4.7, 1.26, 10.12], [9.91, 6.67, 5.01], [3.51, 5.65, 5.77], [6.78, 10.27, 9.63], [8.79, 0.9, 8.19], [6.46, 7.41, 8.93], [4.58, 4.97, 3.21], [10.28, 5.89, 7.72], [3.54, 7.55, 10.05], [2.41, 5.86, 1.12], [1.13, 1.47, 5.92], [5.83, 4.98, 7.5], [3.76, 9.85, 2.75], [7.51, 2.79, 6.34], [10.22, 3.8, 5.79], [1.27, 3.17, 1.52], [2.54, 9.73, 8.21], [8.87, 6.01, 10.58], [1.87, 7.07, 7.69], [8.29, 0.56, 2.53], [6.46, 9.66, 1.54], [2.83, 0.81, 1.21], [1.6, 8.58, 1.01]], "Sr": [[9.09, 4.32, 2.15], [6.52, 7.9, 4.59], [5.63, 2.15, 2.1], [9.65, 8.41, 2.23], [5.8, 4.88, 11.02], [4.65, 0.26, 5.73], [10.66, 3.49, 9.86]]}}, "density": {"method": "The volume that VASP's r²SCAN+rVV10 gave after the learned potential's quench.", "known_error": "It was 4% from the measured density (root mean square) in 45 oxide glasses and dense films.", "g_per_cm3": 3.08}, "thermal_conductivity": {"method": "Calculated by the harmonic theory of Allen and Feldman, in r²SCAN+rVV10 without spin, by our plane-wave PAW DFT code. That relaxed the cell's atoms again at its volume, to 0.003 eV/Å, and found its force constants by perturbation theory, at 500 eV and Γ. They were interpolated to 4×4×4 wavevectors, with the long-ranged forces of the Born charges. A mode's diffusivity sums its couplings to the others by the heat flux, and we gave that sum's delta function a Gaussian's standard deviation of 1.4 meV, which is four spacings of the lower half of the modes. The modes have Bose–Einstein statistics, and the structure is frozen at every temperature. Anharmonicity, the long free paths of sound waves, any electrons' heat and a film's interfaces are left out.", "known_error": "It usually reads low, and it failed its check on films. For about 55 bulk oxide glasses at room temperature, it gave a median 0.8 of the measured value, and 0.65 to 1.1 for eight in ten. About a quarter of those were measured as diffusivities, which we multiplied by our own heat capacities. For 19 oxide and nitride films the median was 0.8 too, but that range was 0.5 to 1.6, and it predicted the changes between one laboratory's films no better than assuming none. In–Zn and In–Ga–Zn oxides read 0.45 to 0.75, and no oxide of Hf or Zr could be checked. Other temperatures are nearly unchecked, and the cold values can be much lower still, as Si₃N₄'s was at 100 K.", "at_300_k_w_per_m_k": 0.665, "along_x_y_and_z_at_300_k_w_per_m_k": [0.598, 0.703, 0.694], "by_temperature_w_per_m_k": {"100 K": 0.36, "150 K": 0.475, "200 K": 0.557, "250 K": 0.618, "300 K": 0.665, "400 K": 0.732, "500 K": 0.775, "600 K": 0.803}}, "dielectric_response": {"method": "Perturbation theory in r²SCAN+rVV10 by our DFT code, on a shifted 2×2×2 mesh, with the ions' part from the harmonic modes at Γ. One soft mode can dominate that part in a cell.", "known_error": "These weren't themselves checked against measurements. In 356 oxide cells both constants were a median 2% above those of a method in VASP, whose static constant erred by about 25% against measured oxides. That one was 1.6 to 1.8 times too high for five of nine films with much La or Zr, and only 0.4 to 0.6 of the four highest measured constants, those of Nb₂O₅, SrTa₂O₆, LaLuO₃ and a bismuth borate.", "electronic_dielectric_constant": 2.5, "static_dielectric_constant": 7.95, "mean_born_charges_e": {"La": 3.78, "O": -1.73, "Si": 3.17, "Sr": 2.42}}, "run_times": ["r²SCAN+rVV10 relaxation, perturbation theory with a field and Allen–Feldman sums in our DFT code (97 atoms): 422 s on 16 vCPUs (AMD EPYC)."]}